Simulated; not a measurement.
{"material": "amorphous SiO₂/largely crystalline HfO₂ with an oxide layer of Lu, at 3.6×10¹⁴ cations/cm²", "family": "thinner and thicker dipole layers between amorphous silica and largely crystalline hafnia", "design": {"dopant": "Lu", "codopant": null, "share": 50, "cations": 4}, "added_cations_1e14_per_cm2": {"Lu": 3.63}, "method": "Learned potentials made this structure. NEP89 quenched the two films, and PET-MAD relaxed them, and then, with every mass set to 25 u, melted the middle of the stack at 5000 K, held it at 3200 K for 4.5 ps, cooled it to 1400 K in 9 ps and then to 100 K, and relaxed it. r²SCAN at 500 eV (PAW, Γ point, dipole correction) then relaxed it for up to 12 steps, towards 0.12 eV/Å. Atoms tagged 0 stayed where the potentials put them, and those tagged 2 moved as one body. The undoped stacks' and crystalline oxides' values were calculated beforehand in the DFT code, with the same PAW files. A threshold shift is the vacuum step of a blank, which is the same stack with a layer of HfO₂, less this stack's. The blank's layer has as many cations as this one. What HSE06 adds to the blank is taken from a blank with eight. No cell was tested for whether bonds still join the silica to the hafnia.", "check_against_measurements": "At this dose the method failed its check. With La, Al and Y, mean shifts from the blank were 0.165 V off, where predicting no shift gives 0.166, though the three came out in the measured order. From the stack with no layer, which wasn't the check's zero, they were 0.05 V off. The measured values were interpolated or scaled from other doses, and the other elements and quantities are unchecked at this one. No measured shift was compared for Lu.", "limits": "There is no silicon channel, gate metal or fixed charge, and the layer was put at the interface by hand. The potentials have no explicit long-range electrostatics. PET-MAD's energies favour large dipoles more than r²SCAN's do, so it probably exaggerates differences between layers. The slab's free faces can set its gap. The melt's height is fixed by an assumed volume for each oxide, which the added thickness mostly repeats.", "note": "This is one small glass. Its step scatters from glass to glass by 0.6 to 1.2 V, depending on the layer, so only the mean of many is a prediction. A state's shares are as the DFT code divides it among the atoms, and another division would give other shares.", "zero_of_the_shifts": "The blank only adds HfO₂ to HfO₂, which should shift nothing, yet its vacuum step lies 0.21 ± 0.05 V from that of the stack with no layer, for an unknown cause. So the zero of these shifts is unsure by about that much, and those from the blank were mostly more negative than the measured ones. This layer's mean shift is negative from the blank and positive from the stack with no layer, so the calculation doesn't show which way it moves a threshold.", "threshold_shift_of_all_cells_V": {"mean": -0.047, "standard_error": 0.087, "cells": 128, "mean_from_the_stack_with_no_layer": 0.166}, "r2SCAN": {"vacuum_step_hafnia_less_silica_eV": -1.328, "slab_gap_eV": 3.848, "highest_filled_state_shares": {"O": 0.94, "Si": 0.0, "Hf": 0.05, "Lu": 0.01}, "lowest_empty_state_shares": {"O": 0.39, "Si": 0.0, "Hf": 0.6, "Lu": 0.01}, "threshold_shift_V": -0.1, "largest_force_left_eV_per_angstrom": 0.108, "dopants": {"Lu": {"effective_coordination_number": 5.57, "oxygen_bond_angstrom": 2.197, "share_of_its_oxygens_on_Si": 0.45, "share_of_its_oxygens_on_Hf": 0.65}}, "Si_O_Si_bridges": 43, "oxygens_on_one_Si": 10, "O_O_bonds": 0}, "structure_from_the_learned_potentials": {"cell_angstrom": [10.5, 10.5, 27.0], "elements": "O O O O O Si Si O O O O O O O Si O O Si O O O Si Si Si Si O O Si O O O Si O Si O O O O O O O Si O O O Si O Si O O Si Si O O Si O Si O O Si Si O O O Si O Si O O Si O Si O O O O Hf Hf O Hf Hf O O O O O O O O Hf O O Hf Hf O Hf O Hf Hf O O O Hf O Hf Hf O Hf O Hf O O O O Hf O Hf Hf O Hf O Hf O Hf O O O O O O O O O O O O O O O Hf Hf Hf O O Lu Lu O O O Lu Lu O O O", "tags": "0001000011000001111000010111010011111001001001101011111011010011100111102112122122111112222121222111112112221121221212221112111222121122212121121111111111", "positions_angstrom": [[8.595, 2.858, 5.173], [7.49, 2.323, 7.484], [4.572, 2.184, 7.768], [4.93, 6.08, 11.37], [8.938, 7.068, 8.425], [7.246, 3.088, 6.075], [4.482, 1.883, 6.179], [7.182, 4.684, 6.357], [10.283, 4.621, 16.04], [5.197, 0.046, 9.068], [0.291, 10.341, 7.838], [3.583, 8.041, 5.722], [9.866, 8.601, 6.132], [5.073, 6.066, 6.286], [10.054, 2.414, 5.776], [2.395, 4.506, 15.795], [1.356, 9.646, 14.644], [4.708, 1.591, 9.228], [3.22, 1.584, 9.915], [5.875, 2.416, 5.495], [7.478, 7.368, 6.323], [3.532, 6.531, 6.326], [8.811, 2.454, 8.406], [5.953, 7.193, 10.805], [6.568, 6.095, 6.86], [8.508, 4.253, 9.033], [3.241, 9.555, 10.525], [5.35, 2.332, 11.903], [2.935, 6.519, 7.846], [3.557, 4.716, 9.683], [10.207, 0.818, 5.438], [3.209, 9.513, 6.309], [8.073, 7.166, 13.791], [9.812, 9.938, 11.91], [1.935, 0.672, 12.197], [6.573, 2.457, 12.867], [8.988, 1.203, 9.344], [2.65, 5.409, 5.512], [6.499, 6.269, 8.481], [5.671, 2.374, 10.287], [4.184, 0.282, 5.934], [2.167, 3.931, 6.053], [1.105, 5.42, 9.797], [8.343, 9.506, 7.95], [10.048, 2.59, 7.386], [7.998, 5.859, 9.169], [6.137, 8.155, 12.106], [9.527, 10.202, 8.848], [10.194, 5.665, 12.007], [0.786, 3.398, 5.35], [3.829, 4.948, 11.242], [3.097, 0.542, 11.167], [9.886, 9.623, 10.294], [5.143, 8.029, 9.631], [1.32, 8.34, 13.63], [2.064, 4.099, 7.687], [4.18, 9.28, 9.231], [4.373, 3.694, 12.158], [1.741, 9.798, 5.714], [0.903, 4.902, 11.369], [8.673, 8.107, 7.156], [3.147, 9.31, 7.912], [6.478, 9.134, 14.33], [8.335, 9.53, 12.442], [0.081, 2.425, 12.896], [3.262, 2.797, 5.648], [2.335, 5.307, 8.758], [7.453, 6.488, 10.608], [9.354, 3.292, 13.582], [7.384, 8.451, 13.155], [9.938, 0.995, 12.393], [0.245, 10.005, 6.248], [3.886, 2.815, 21.76], [2.368, 2.923, 17.868], [5.016, 6.189, 14.356], [1.445, 2.814, 21.82], [8.693, 1.184, 17.622], [2.594, 4.563, 21.395], [9.094, 8.063, 19.806], [4.404, 8.16, 14.407], [0.006, 6.313, 20.296], [9.135, 9.818, 21.756], [5.137, 6.173, 18.096], [4.165, 2.515, 14.555], [7.63, 4.788, 15.315], [10.409, 8.202, 16.367], [5.043, 10.053, 17.996], [9.134, 2.818, 21.759], [6.693, 2.815, 21.813], [2.593, 1.063, 21.394], [6.374, 1.066, 19.995], [0.333, 8.824, 12.458], [7.84, 4.565, 21.387], [3.676, 4.492, 17.743], [1.444, 9.812, 21.819], [0.007, 2.815, 20.29], [9.097, 1.072, 19.802], [0.98, 2.85, 16.34], [3.819, 7.959, 17.653], [7.821, 2.995, 17.552], [2.506, 9.639, 17.8], [4.431, 0.97, 12.135], [2.593, 8.062, 21.396], [4.861, 2.684, 18.178], [8.958, 4.606, 17.618], [5.255, 6.316, 20.286], [6.37, 4.566, 19.996], [7.841, 8.064, 21.388], [5.517, 7.955, 16.351], [3.598, 1.128, 17.778], [3.846, 1.066, 19.808], [0.706, 3.287, 11.624], [6.694, 6.316, 21.812], [3.887, 9.818, 21.766], [9.029, 8.058, 17.764], [3.845, 8.069, 19.809], [0.928, 9.986, 16.581], [7.843, 1.066, 21.386], [1.122, 1.064, 20.004], [0.009, 9.813, 20.289], [7.844, 6.424, 17.363], [3.857, 4.36, 14.433], [10.272, 2.893, 18.1], [5.256, 2.815, 20.287], [3.006, 7.667, 15.82], [7.772, 9.632, 17.469], [2.624, 6.282, 17.935], [1.12, 4.566, 20.009], [1.446, 6.313, 21.827], [3.889, 6.316, 21.763], [10.18, 9.913, 18.233], [6.694, 9.816, 21.814], [7.304, 1.104, 15.926], [4.332, 10.122, 15.264], [9.091, 4.571, 19.804], [3.842, 4.569, 19.806], [9.135, 6.314, 21.767], [4.963, 4.431, 16.154], [1.122, 8.06, 20.007], [6.186, 9.99, 16.189], [5.255, 9.816, 20.29], [6.219, 5.994, 16.148], [10.268, 6.295, 18.193], [6.371, 8.066, 19.997], [1.179, 6.399, 16.361], [9.452, 5.618, 13.931], [10.142, 1.154, 16.233], [2.228, 1.144, 16.226], [1.166, 2.404, 14.159], [7.571, 2.778, 14.619], [2.872, 0.875, 14.113], [2.893, 8.278, 13.161], [0.797, 6.912, 14.242], [2.43, 5.243, 12.05]]}, "structure_after_r2SCAN": {"cell_angstrom": [10.5, 10.5, 27.0], "elements": "O O O O O Si Si O O O O O O O Si O O Si O O O Si Si Si Si O O Si O O O Si O Si O O O O O O O Si O O O Si O Si O O Si Si O O Si O Si O O Si Si O O O Si O Si O O Si O Si O O O O Hf Hf O Hf Hf O O O O O O O O Hf O O Hf Hf O Hf O Hf Hf O O O Hf O Hf Hf O Hf O Hf O O O O Hf O Hf Hf O Hf O Hf O Hf O O O O O O O O O O O O O O O Hf Hf Hf O O Lu Lu O O O Lu Lu O O O", "tags": "0001000011000001111000010111010011111001001001101011111011010011100111102112122122111112222121222111112112221121221212221112111222121122212121121111111111", "positions_angstrom": [[8.595, 2.858, 5.173], [7.49, 2.323, 7.484], [4.572, 2.184, 7.768], [4.934, 6.083, 11.352], [8.938, 7.068, 8.425], [7.246, 3.088, 6.075], [4.482, 1.883, 6.179], [7.182, 4.684, 6.357], [10.302, 4.651, 15.991], [5.213, 0.034, 9.05], [0.291, 10.341, 7.838], [3.583, 8.041, 5.722], [9.866, 8.601, 6.132], [5.073, 6.066, 6.286], [10.054, 2.414, 5.776], [2.414, 4.54, 15.75], [1.398, 9.65, 14.609], [4.727, 1.577, 9.218], [3.242, 1.573, 9.906], [5.875, 2.416, 5.495], [7.478, 7.368, 6.323], [3.532, 6.531, 6.326], [8.811, 2.454, 8.406], [5.958, 7.19, 10.782], [6.568, 6.095, 6.86], [8.512, 4.248, 9.036], [3.271, 9.552, 10.523], [5.368, 2.34, 11.88], [2.935, 6.519, 7.846], [3.56, 4.709, 9.67], [10.207, 0.818, 5.438], [3.209, 9.513, 6.309], [8.06, 7.192, 13.782], [9.824, 9.953, 11.896], [1.948, 0.666, 12.175], [6.596, 2.473, 12.839], [8.986, 1.201, 9.339], [2.65, 5.409, 5.512], [6.499, 6.269, 8.481], [5.694, 2.365, 10.268], [4.184, 0.282, 5.934], [2.167, 3.931, 6.053], [1.107, 5.431, 9.791], [8.343, 9.506, 7.95], [10.048, 2.59, 7.386], [8.002, 5.852, 9.167], [6.15, 8.169, 12.064], [9.527, 10.202, 8.848], [10.199, 5.68, 11.986], [0.786, 3.398, 5.35], [3.834, 4.951, 11.223], [3.117, 0.536, 11.156], [9.9, 9.629, 10.287], [5.146, 8.017, 9.607], [1.335, 8.344, 13.594], [2.064, 4.099, 7.687], [4.19, 9.274, 9.22], [4.394, 3.7, 12.127], [1.741, 9.798, 5.714], [0.907, 4.911, 11.356], [8.673, 8.107, 7.156], [3.147, 9.31, 7.912], [6.478, 9.167, 14.284], [8.344, 9.55, 12.421], [0.081, 2.447, 12.876], [3.262, 2.797, 5.648], [2.335, 5.307, 8.758], [7.455, 6.475, 10.603], [9.357, 3.314, 13.561], [7.384, 8.472, 13.119], [9.95, 1.011, 12.386], [0.245, 10.005, 6.248], [3.903, 2.839, 21.706], [2.394, 2.955, 17.812], [5.03, 6.223, 14.313], [1.462, 2.839, 21.767], [8.716, 1.191, 17.568], [2.611, 4.588, 21.341], [9.111, 8.088, 19.752], [4.406, 8.185, 14.367], [0.022, 6.337, 20.242], [9.152, 9.843, 21.702], [5.167, 6.194, 18.042], [4.173, 2.556, 14.522], [7.66, 4.817, 15.284], [10.425, 8.226, 16.325], [5.066, 10.072, 17.956], [9.151, 2.842, 21.705], [6.71, 2.84, 21.76], [2.61, 1.088, 21.34], [6.391, 1.09, 19.941], [0.334, 8.831, 12.44], [7.857, 4.59, 21.334], [3.7, 4.52, 17.688], [1.461, 9.836, 21.765], [0.024, 2.84, 20.236], [9.114, 1.096, 19.749], [0.992, 2.878, 16.297], [3.84, 7.983, 17.606], [7.855, 3.015, 17.491], [2.522, 9.655, 17.746], [4.448, 0.981, 12.126], [2.61, 8.087, 21.342], [4.883, 2.706, 18.118], [8.975, 4.633, 17.568], [5.272, 6.34, 20.232], [6.387, 4.59, 19.943], [7.858, 8.089, 21.334], [5.537, 7.984, 16.308], [3.625, 1.152, 17.727], [3.863, 1.09, 19.755], [0.696, 3.298, 11.596], [6.711, 6.341, 21.758], [3.904, 9.842, 21.712], [9.044, 8.079, 17.714], [3.862, 8.094, 19.755], [0.945, 10.01, 16.533], [7.86, 1.09, 21.332], [1.139, 1.089, 19.951], [0.026, 9.838, 20.236], [7.867, 6.453, 17.312], [3.87, 4.398, 14.391], [10.299, 2.919, 18.046], [5.273, 2.84, 20.233], [3.025, 7.678, 15.778], [7.79, 9.648, 17.415], [2.65, 6.308, 17.904], [1.137, 4.591, 19.955], [1.463, 6.338, 21.773], [3.906, 6.34, 21.709], [10.195, 9.944, 18.182], [6.711, 9.841, 21.76], [7.324, 1.115, 15.895], [4.336, 10.15, 15.234], [9.108, 4.596, 19.75], [3.859, 4.594, 19.752], [9.152, 6.339, 21.714], [4.992, 4.465, 16.1], [1.139, 8.084, 19.953], [6.204, 10.006, 16.141], [5.272, 9.841, 20.237], [6.239, 6.031, 16.092], [10.288, 6.317, 18.145], [6.388, 8.091, 19.943], [1.197, 6.421, 16.33], [9.453, 5.638, 13.912], [10.155, 1.175, 16.174], [2.232, 1.17, 16.192], [1.179, 2.433, 14.121], [7.569, 2.799, 14.609], [2.888, 0.899, 14.088], [2.902, 8.256, 13.112], [0.802, 6.928, 14.214], [2.436, 5.231, 12.04]]}, "run_times": ["melt and quench of 2 cells with the learned potential PET-MAD, 64 runs (154 atoms): 1,735 to 4,875 s each on 4 vCPUs (AMD EPYC, Intel Xeon).", "r²SCAN relaxation, 128 runs (154 atoms): 93 to 988 s each on 16 vCPUs (AMD EPYC, Intel Xeon).", "HSE06 single point, 4 runs (154 atoms): 385 to 633 s each on 16 vCPUs (AMD EPYC, Intel Xeon)."]}